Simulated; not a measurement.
{"formula": "Sr3CaO4", "space_group": "Pm-3m", "property": "band gap under pressure", "method": {"name": "r²SCAN, from cells of slightly less and more volume with the shape and atoms relaxed, at 0 K", "program": "dft", "known_error": "In our tests of r²SCAN on nine mostly stiff crystals without moments, the gap's dE/d ln V was on average 1.0 eV from the measured one and its dE/dP 7 meV per GPa, though a soft crystal's error per GPa can be many times that."}, "notes": ["The remaining notes are on the crystal's structure and ground state.", "The gap in r²SCAN is typically 20 to 30% too narrow, by our tests."], "caution": "Some of these results are doubtful; see the notes after them.", "values": {"gap_slope_with_pressure_meV_per_GPa": -6.4, "gap_slope_with_log_volume_eV": 0.63, "least_direct_gap_slope_with_log_volume_eV": 0.63, "hydrostatic_bulk_modulus_GPa": 98.1}, "structure": {"cell": {"a": 5.082}, "sites": [["Sr", "3c", 0, 0.5, 0.5], ["Ca", "1a", 0, 0, 0], ["O", "1b", 0.5, 0.5, 0.5], ["O", "3d", 0.5, 0, 0]], "relaxed_in": "r²SCAN", "starting_structure": "a calculated one from the Materials Project"}, "ground_state": {"method": "r²SCAN", "program": "dft", "energy_above_hull_meV_per_atom": 37, "band_gap_eV": 3.82, "magnetic_order": "none"}, "notes_on_the_results": {"notes": ["With 2% less and more volume (steps of 0.02 in ln V), and the shape and atoms relaxed, the pressure changes by +2.05 and −1.87 GPa, which is a bulk modulus of 98.1 GPa.", "The r²SCAN gap changes by −14 meV when squeezed and by +11 meV when stretched, so dE/d ln V is 0.63 eV and dE/dP is −6.4 meV per GPa.", "The gap stays direct, so the least direct gap has nearly the same slope.", "A slope of under 1 eV in the volume is within the method's error, so even its sign is unsure.", "The remaining notes are on the crystal's structure and ground state.", "Another structure of this formula, one from Alexandria in space group Cmmm, lies 11 meV per atom below the crystal."]}, "run_times": {"this_property": ["r²SCAN relaxation in a fixed cell, 3 runs (8 atoms, 500 k-points, 1 step): 10 to 11 s each on 4 vCPUs (AMD EPYC), summing to 32 s.", "r²SCAN single point with band energies, 3 runs (8 atoms, 5×5×5 k-mesh, bands at 14 k-points): 5 to 6 s each on 4 vCPUs (AMD EPYC), summing to 16 s.", "Together these used 3.2 vCPU-minutes."]}}